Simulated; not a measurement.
{"series": "Core levels of the products of the adsorption of the compounds MH4 on bare wurtzite ZnO(10-10)", "what_changes": "the central atom M", "about": "These values are gathered from the members' own records, and the series may have further members that aren't given here. A pair of members is compared in the methods that have both. The methods disagree on it if two put it in opposite orders, each by more than any stated margin, and it's otherwise too close to tell if one is within that margin. Signs are counted likewise. A percentage is null where the mean size is within the margin. Agreement between methods doesn't show that they're right.", "quantities": [{"quantity": "shift of the named atom's line from the free molecule's, in eV", "methods_and_checks": ["Plane-wave PAW DFT in VASP 6.6.1, as the difference of total energies with and without a core hole, corrected on a surface for the hole's periodic images. Each functional takes the same structure, which r²SCAN+rVV10 in our DFT code relaxed, mostly from a learned potential's proposal. Each element's binding energies are tied to one measured line, so the functionals' agreement on their size shows little, and it's their changes between members that test them. The runs have a frozen core, and on our test molecules r²SCAN's 2p shifts of Al, Si, P and S were on average 6 to 7% larger than all-electron PySCF's, by up to 0.6 eV, and some metals' were off by as large a share or more. A small shift whose initial- and final-state parts nearly cancel can be off by a larger one. A member with unlike atoms of an element gives the sort that its note names. Unless the quantity names an element, that atom can be of another element from one member to the next, as the one that binds comes first. Outside metals each face has its own zero, its vacuum level, so a change of binding energy between faces includes that of their potentials, and spectra wouldn't show it as it stands. Members can differ in their site and coverage, and their own records have the known errors."], "members": [{"member": "SiH4", "note": "2p3/2 of Si in SiH3, bonded to 3 H, and to O of the surface; counted from free SiH4's Si bonded to 4 H; its sort is unchecked against measurements", "r²SCAN": -0.4, "HSE06": -0.31, "PBEsol": -0.53}, {"member": "GeH4", "note": "3d5/2 of Ge in GeH3, bonded to 3 H, and to O of the surface; counted from free GeH4's Ge bonded to 4 H; its sort is unchecked against measurements", "r²SCAN": -0.34, "HSE06": -0.24, "PBEsol": -0.46}], "agreement": {"margin": 0.1, "all methods": {"on_each_member's_sign": {"agree": 2, "disagree": 0}, "on_each_pair's_order": {"agree": 0, "disagree": 0, "too_close_to_tell": 1}}, "HSE06 against r²SCAN": {"on_each_member's_sign": {"agree": 2, "disagree": 0}, "on_each_pair's_order": {"agree": 0, "disagree": 0, "too_close_to_tell": 1}, "mean_difference": 0.095, "mean_absolute_difference_as_percent_of_the_mean_size": 25.7, "mean_absolute_difference_in_changes_between_members_as_percent_of_their_mean_size": null}, "PBEsol against r²SCAN": {"on_each_member's_sign": {"agree": 2, "disagree": 0}, "on_each_pair's_order": {"agree": 0, "disagree": 0, "too_close_to_tell": 1}, "mean_difference": -0.125, "mean_absolute_difference_as_percent_of_the_mean_size": 33.8, "mean_absolute_difference_in_changes_between_members_as_percent_of_their_mean_size": null}}}, {"quantity": "shift from the substrate's own line, of a surface atom that the species has changed, in eV", "methods_and_checks": ["Plane-wave PAW DFT in VASP 6.6.1, as the difference of total energies with and without a core hole, corrected on a surface for the hole's periodic images. Each functional takes the same structure, which r²SCAN+rVV10 in our DFT code relaxed, mostly from a learned potential's proposal. Each element's binding energies are tied to one measured line, so the functionals' agreement on their size shows little, and it's their changes between members that test them. The runs have a frozen core, and on our test molecules r²SCAN's 2p shifts of Al, Si, P and S were on average 6 to 7% larger than all-electron PySCF's, by up to 0.6 eV, and some metals' were off by as large a share or more. A small shift whose initial- and final-state parts nearly cancel can be off by a larger one. A member with unlike atoms of an element gives the sort that its note names. Unless the quantity names an element, that atom can be of another element from one member to the next, as the one that binds comes first. Outside metals each face has its own zero, its vacuum level, so a change of binding energy between faces includes that of their potentials, and spectra wouldn't show it as it stands. Members can differ in their site and coverage, and their own records have the known errors."], "members": [{"member": "SiH4", "note": "1s of surface O bonded to 2 Zn, and to Si of the species; its sort is unchecked against measurements", "r²SCAN": 1.17, "HSE06": 1.2, "PBEsol": 1.08}, {"member": "GeH4", "note": "1s of surface O bonded to 3 Zn, and to Ge of the species; its sort is unchecked against measurements", "r²SCAN": 0.88, "HSE06": 0.91, "PBEsol": 0.83}], "agreement": {"margin": 0.1, "all methods": {"on_each_member's_sign": {"agree": 2, "disagree": 0}, "on_each_pair's_order": {"agree": 1, "disagree": 0}}, "HSE06 against r²SCAN": {"on_each_member's_sign": {"agree": 2, "disagree": 0}, "on_each_pair's_order": {"agree": 1, "disagree": 0}, "mean_difference": 0.03, "mean_absolute_difference_as_percent_of_the_mean_size": 2.9, "mean_absolute_difference_in_changes_between_members_as_percent_of_their_mean_size": 0.0}, "PBEsol against r²SCAN": {"on_each_member's_sign": {"agree": 2, "disagree": 0}, "on_each_pair's_order": {"agree": 1, "disagree": 0}, "mean_difference": -0.07, "mean_absolute_difference_as_percent_of_the_mean_size": 6.8, "mean_absolute_difference_in_changes_between_members_as_percent_of_their_mean_size": 13.8}}}]}